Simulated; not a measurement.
{"formula": "CsAuCl3", "space_group": "I4/mmm", "property": "the gap and the moments in a hybrid functional", "method": {"name": "a hybrid functional, starting from the crystal as relaxed in r²SCAN+rVV10", "program": "dft", "settings": {"hybrid": "PBE0"}, "run_in": "PBE0", "as_run": ["The DFT code calculated the crystal as relaxed in r²SCAN+rVV10, with no atom moved, in PBE0, which has 25% exact exchange at every range, with the rest of exchange and correlation from PBE."], "in_general": "Bands and any moments are made self-consistent in the hybrid from the ground state's magnetic order, with atoms held and without spin–orbit coupling. The less a crystal screens, the more exact exchange it needs. In our tests against 125 nonmagnetic solids' measured gaps, HSE06 was mostly nearer where PBE0 gave under 5 eV, which averaged 0.5 too wide. PBE0 was nearer above. Beyond 6.5 eV both fell short. The DFT code gives the levels and the moments, and our own scripts find the band edges among them."}, "notes": ["The DFT code calculated the crystal as relaxed in r²SCAN+rVV10, with no atom moved, in PBE0, which has 25% exact exchange at every range, with the rest of exchange and correlation from PBE."], "structure": {"cell": {"a": 7.342, "c": 10.799}, "sites": [["Cs", "4d", 0, 0.5, 0.25], ["Au", "2a", 0, 0, 0], ["Au", "2b", 0, 0, 0.5], ["Cl", "4e", 0, 0, 0.2143], ["Cl", "8h", 0.2744, 0.2744, 0]], "relaxed_in": "r²SCAN+rVV10", "starting_structure": "a measured one from the Crystallography Open Database"}, "values": {"band_gap_by_PBE0_in_eV": 1.55}, "notes_on_the_results": {"notes": ["Band gap (PBE0): 1.55 eV, indirect, from a point near k = (0.4, 0, 0) to the zone-boundary point k = (0.5, 0, 0.5). The least direct gap is 1.59 eV, at a point near k = (0.47, 0, 0). r²SCAN+rVV10's own gap is 0.55 eV, from a point near k = (0.4, 0, 0) to a point near k = (0.5, 0, 0), and its least direct gap is 0.60 eV. Here k is in the reciprocal axes of the conventional cell."]}, "run_times": {"this_calculation": ["PBE0 single point (10 atoms, 75 k-points): 32 s on 16 vCPUs (Intel Xeon).", "PBE0 single point with band energies (10 atoms, 75 k-points, bands at 3 k-points): 56 s on 16 vCPUs (Intel Xeon).", "Together these used 23 vCPU-minutes."]}}